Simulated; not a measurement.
{"formula": "Zr6TiRh5", "space_group": "Immm", "property": "orbital make-up of the electronic states", "method": {"name": "r²SCAN, with Löwdin's projections of the states", "program": "our DFT code", "known_error": "In our tests on 61 crystals, our DFT code and VASP agreed within 0.05 eV on a centre and 1 point on a share nine times in ten, but another choice of orbitals often changes a share by 10 to 60% of itself, and typically moves a centre by 0.1 eV, or by 0.3 for an early metal's d and 0.7 for a metal's p."}, "notes": ["Our DFT code projects the states on free atoms' orbitals, made orthogonal by Löwdin's method, and our own script averages over energy, so counts and shares are approximate.", "A shell's centre is the mean energy of the middle 80% of its filled states, over all its element's atoms, and its marks are the means around their 10% and 90% points. Its count includes its share of the bonds, so a formally empty shell has one too.", "Energies are from the Fermi level, and states are counted down to −12 eV, or −17 for Zr 4d and Ti 3d. A shell may have gaps between its marks, so its centre is a mean and needn't be a level. Weight in a distant band can pull a mark far out, and the centre too.", "Densities of states are of both spins, and are converged to about 5%, except beside narrow peaks and in dips. Those at the Fermi level are averaged over about 0.1 eV, so beside a steep edge they take in its tail.", "The rest of the states lies in shells that aren't named, such as most elements' outer s, or in no orbital, as between the atoms. Most metals' empty p shells aren't projected on, so their neighbours' counts and shares take in part of that weight.", "The remaining notes are on the crystal's structure and ground state.", "r²SCAN can give a metal moments that are too large, or that the real one lacks, and can choose the wrong order."], "structure": {"cell": {"a": 4.636, "b": 6.659, "c": 13.981}, "sites": [["Zr", "4g", 0, 0.2582, 0], ["Zr", "8l", 0, 0.246, 0.3312], ["Ti", "2b", 0, 0.5, 0.5], ["Rh", "2c", 0.5, 0.5, 0], ["Rh", "4i", 0, 0, 0.1581], ["Rh", "4j", 0.5, 0, 0.3271]], "relaxed_in": "r²SCAN", "starting_structure": "a calculated one from the Alexandria database"}, "values": {"filled_shells": {"Zr 4d": {"electrons_per_atom": 2.9, "centre_eV": -2.66, "lower_mark_eV": -4.5, "upper_mark_eV": -0.4}, "Ti 3d": {"electrons_per_atom": 3.0, "centre_eV": -1.29, "lower_mark_eV": -3.5, "upper_mark_eV": -0.4}, "Rh 4d": {"electrons_per_atom": 8.3, "centre_eV": -3.2, "lower_mark_eV": -4.4, "upper_mark_eV": -1.7}}, "states_at_the_fermi_level_per_eV_per_atom": 0.81, "mean_states_per_eV_per_atom_in_ranges_from_the_fermi_level": {"−1.5 to 0 eV": 0.67, "−0.3 to 0 eV": 0.84, "0 to 0.3 eV": 0.87, "0 to 1.5 eV": 1.18}, "shares_at_the_fermi_level_percent": {"Zr 4d": 49, "Rh 4d": 31, "Ti 3d": 6, "the rest": 13}, "states_at_the_fermi_level_per_eV_per_atom_of_its_element": {"Zr 4d": 0.79, "Ti 3d": 0.63, "Rh 4d": 0.6}}, "ground_state": {"method": "r²SCAN", "program": "our DFT code", "energy_above_hull_meV_per_atom": 77, "magnetic_order": "ferromagnetic"}, "notes_on_the_results": {"notes": ["Within 1.5 eV of the Fermi level the density of states, per eV and atom and averaged over about 0.1 eV, is highest (1.44) at +1.05 eV. Within 1.5 eV of the Fermi level it is lowest (0.54) at −1.40 eV."]}, "run_times": {"this_property": ["Our DFT code, r²SCAN single point with density of states, 2 runs (12 atoms, 15×15×15 k-mesh for the density of states, spin-polarised): 2.2 min (8×8×8 k-mesh) and 6.0 min (12×12×12 k-mesh) on 16 vCPUs."]}}